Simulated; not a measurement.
{"formula": "SrCaZnAsP", "space_group": "Cmc2_1", "property": "Raman spectrum", "method": {"name": "harmonic modes at Γ, from force constants, Born charges and Raman tensors by perturbation theory in r²SCAN, with Placzek's formula for a powder's areas at 532 nm and 300 K, off resonance", "program": "The DFT code, with our own scripts for the modes, their symmetries and their areas", "known_error": "In our tests on 40 insulators, half of 110 measured Raman lines were met within 1.4%, and nine in ten within 7%; the line of largest area was the one that is measured strongest in 8 of 10 crystals (whose spectra we took from memory), and no efficiency was set against a measured one."}, "notes": ["Strongest means of largest area. Widths aren't calculated, and a narrow line may stand taller.", "Only a few kinds of bond are examined in naming a mode's motion, so it may also stretch others.", "Stability away from Γ wasn't calculated.", "The remaining notes are on the crystal's structure and ground state.", "The gap in r²SCAN is typically 20 to 30% too narrow, by our tests."], "caution": "Some of these results are doubtful; see the notes after them.", "values": {"lines_allowed_by_symmetry": 27, "strongest_line_cm-1": 247, "strongest_line_percent_of_area": 15, "strongest_line_efficiency_1e-9_per_cm_per_sr": 350, "total_efficiency_1e-9_per_cm_per_sr": 2400, "lines": [{"frequency_cm-1": 82, "symmetry": "A1", "area_percent_of_strongest": 47, "kinetic_energy_and_motion": "Sr 59%, Zn 32%"}, {"frequency_cm-1": 83, "symmetry": "A2", "area_percent_of_strongest": 95, "kinetic_energy_and_motion": "Sr 67%, As 22%"}, {"frequency_cm-1": 87, "symmetry": "B2", "area_percent_of_strongest": 12, "kinetic_energy_and_motion": "Zn 42%, As 31%, Sr 23%"}, {"frequency_cm-1": 88, "symmetry": "A1", "area_percent_of_strongest": 52, "kinetic_energy_and_motion": "Zn 55%, Sr 23%, As 22%"}, {"frequency_cm-1": 99, "symmetry": "B1", "area_percent_of_strongest": "<1", "kinetic_energy_and_motion": "Sr 65%, Zn 16%"}, {"frequency_cm-1": 109, "symmetry": "A2", "area_percent_of_strongest": 25, "kinetic_energy_and_motion": "Zn 41%, Sr 28%, As 26%"}, {"frequency_cm-1": 110, "symmetry": "A1", "area_percent_of_strongest": 55, "kinetic_energy_and_motion": "Sr 34%, As 26%, Zn 20%"}, {"frequency_cm-1": 110, "symmetry": "B2", "area_percent_of_strongest": 23, "kinetic_energy_and_motion": "Sr 67%, Zn 31%"}, {"frequency_cm-1": 124, "symmetry": "B2", "area_percent_of_strongest": 7, "kinetic_energy_and_motion": "As 46%, Zn 34%"}, {"frequency_cm-1": 134, "symmetry": "A1", "area_percent_of_strongest": 4, "kinetic_energy_and_motion": "Ca 35%, As 28%, Sr 18%"}, {"frequency_cm-1": 146, "symmetry": "B1", "area_percent_of_strongest": 8, "kinetic_energy_and_motion": "As 35%, Ca 34%, P 19%"}, {"frequency_cm-1": 149, "symmetry": "B2", "area_percent_of_strongest": 11, "kinetic_energy_and_motion": "Sr 60%, As 25%"}, {"frequency_cm-1": 152, "symmetry": "A1", "area_percent_of_strongest": 39, "kinetic_energy_and_motion": "Sr 29%, Ca 27%, As 26%"}, {"frequency_cm-1": 162, "symmetry": "A1", "area_percent_of_strongest": 11, "kinetic_energy_and_motion": "Zn 38%, As 38%, Ca 19%"}, {"frequency_cm-1": 174, "symmetry": "A2", "area_percent_of_strongest": "<1", "kinetic_energy_and_motion": "Ca 75%, As 17%"}, {"frequency_cm-1": 180, "symmetry": "B2", "area_percent_of_strongest": 2, "kinetic_energy_and_motion": "Zn 57%, As 39%; stretches Zn–As"}, {"frequency_cm-1": 198, "symmetry": "B2", "area_percent_of_strongest": 16, "kinetic_energy_and_motion": "Ca 34%, P 32%, As 27%"}, {"frequency_cm-1": 200, "symmetry": "B1", "area_percent_of_strongest": 5, "kinetic_energy_and_motion": "Zn 53%, As 38%; stretches Zn–As"}, {"frequency_cm-1": 203, "symmetry": "A2", "area_percent_of_strongest": "<1", "kinetic_energy_and_motion": "Zn 46%, As 34%, Ca 16%; stretches Zn–As"}, {"frequency_cm-1": 226, "symmetry": "A1", "area_percent_of_strongest": 28, "kinetic_energy_and_motion": "Ca 47%, P 23%, As 17%"}, {"frequency_cm-1": 232, "symmetry": "A2", "area_percent_of_strongest": 23, "kinetic_energy_and_motion": "P 93%"}, {"frequency_cm-1": 239, "symmetry": "A1", "area_percent_of_strongest": 67, "kinetic_energy_and_motion": "P 72%, As 16%"}, {"frequency_cm-1": 242, "symmetry": "B2", "area_percent_of_strongest": 25, "kinetic_energy_and_motion": "Ca 62%, P 34%"}, {"frequency_cm-1": 247, "symmetry": "A1", "area_percent_of_strongest": 100, "kinetic_energy_and_motion": "P 63%, Ca 32%; stretches Zn–P"}, {"frequency_cm-1": 260, "symmetry": "B1", "area_percent_of_strongest": 17, "kinetic_energy_and_motion": "P 62%, Ca 36%"}, {"frequency_cm-1": 274, "symmetry": "B2", "area_percent_of_strongest": 7, "kinetic_energy_and_motion": "P 50%, Ca 46%; stretches Zn–P"}, {"frequency_cm-1": 279, "symmetry": "B2", "area_percent_of_strongest": 7, "kinetic_energy_and_motion": "P 67%, Ca 29%"}], "optical_modes_by_where_symmetry_allows_them": {"Raman": "5A2", "Raman and infrared": "9A1 + 4B1 + 9B2"}, "mean_electronic_permittivity": 8.68}, "structure": {"cell": {"a": 4.223, "b": 16.565, "c": 6.88}, "sites": [["Sr", "4a", 0, 0.1988, 0], ["Ca", "4a", 0, 0.0244, 0.2975], ["Zn", "4a", 0, 0.4095, 0.1443], ["As", "4a", 0, 0.1642, 0.5471], ["P", "4a", 0, 0.443, 0.5058]], "relaxed_in": "r²SCAN", "starting_structure": "a calculated one from the Open Quantum Materials Database"}, "ground_state": {"method": "r²SCAN", "program": "dft", "energy_above_hull_meV_per_atom": 0, "magnetic_order": "none"}, "notes_on_the_results": {"notes": ["The line at 83 cm⁻¹ is 95% as strong as the strongest, so a small error could make them change places.", "In the vibration at 247 cm⁻¹, with the largest move of an atom taken as 0.1 Å, the first-order changes of length include −0.02 to +0.11 Å for Zn–P (2.55 to 2.62 Å long, and changing most at 2.55) and −0.10 to +0.10 Å for Ca–P (2.89 to 2.96 Å long).", "With a least direct gap of only 1.31 eV in r²SCAN, the Raman strengths are rough, and in our test a gap of 1.2 eV gave ZnO the wrong strongest line. They grow fast as a gap narrows, so any error in the gap shows in them, and a laser of 2.33 eV that is near the real gap, or above it, gives other strengths, by resonance.", "Polar modes are given at their transverse frequencies, with only the Raman area that is scattered within about 15 cm⁻¹ of those. Their longitudinal and oblique waves scatter at other frequencies, up to 306 cm⁻¹, and are left out of the lines, the total and the shares."]}, "run_times": {"this_property": ["r²SCAN DFPT Γ-point phonons, permittivity and Born charges with their ground state (10 atoms, 135 k-points, further k-points of its own for the field's response): 58 s on 16 vCPUs (AMD EPYC).", "r²SCAN DFPT Raman tensors and χ⁽²⁾ with their ground state (10 atoms, 48 k-points, 384-point k-mesh for the density and further k-points of its own for the field's response): 12 min on 16 vCPUs (Intel Xeon).", "Together these used 3.4 vCPU-hours."]}}